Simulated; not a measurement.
{"material": "amorphous In₀.₅Y₀.₅O₁.₂₉N₀.₁₄ on GaN", "family": "amorphous insulators on GaN and silicon carbide", "design": {"channel": "GaN", "host": "In", "guest": "Y", "share": 0.5, "nitrogen": 0.1}, "what": "one periodic stack of amorphous In₀.₅Y₀.₅O₁.₂₉N₀.₁₄ and GaN(0001), with two interfaces", "formula": "Ga120In24Y24H18N128O69", "method": "Quenched from the melt with the learned potential PET-MAD, and partly relaxed in r²SCAN with the channel's inner planes held. The barriers use this stack's line-up, HSE06 edges for the channel, and dielectric-dependent PBE0 edges for the vibrating glass. The channel is two mirrored halves, whose backs are capped with hydrogen and face each other across a gap.", "check_against_measurements": {"summary": "Barriers for holes were compared with 18 photoemission values from three groups, mostly of simple oxides on GaN. A change of insulator within one group's values was 0.63 eV off, against 1.03 eV for predicting no change, but among the metal oxides alone it was hardly better than predicting no change. Barriers for electrons failed the same check (1.6 eV off, no better than no change), and oxynitrides, the interface's own dipole and the other properties are unchecked.", "properties": {"barrier for holes": {"bar": "missed, with an error in a change of 0.63 eV, where 0.5 was allowed and predicting no change gives 1.03", "least_change_taken_as_resolved": "0.65 eV"}}, "failed": {"barrier for electrons": "an error in a change of 1.63 eV, against a bar of 0.50 and 1.60 for predicting no change"}}, "known_limit": "Against 12 measured cases on GaN and SiC, ten of this method's conduction edges were within about 0.8 eV, as often high as low. MgO's was about 3 eV too low, and that of an oxide of Al and Ti 1.5 eV too high. So a change in the barrier for electrons between insulators was no better than predicting none.", "caveats": ["By our own rule, a cell is partly crystallised if its cations' strongest Bragg peak is over half a perfect crystal's. Glassy ones have 0.15 to 0.4 of it, and some lie between.", "The hybrid's gaps of these glasses can miss those of real films by about 2 eV either way. Silica's is 9.9 eV against a measured 8.9 (Afanas'ev and Stesmans, 2000), and MgO's barriers on GaN are 2.3 eV for holes and 0.1 for electrons, against a measured 1.2 and 2.8 (Supardan and colleagues, 2019)."], "quench_ps": 13.8, "partly_crystallised": false, "strongest_bragg_peak_of_the_cations": 0.248, "barriers_ev": {"electrons": -0.407, "holes": 0.67}, "r2scan_gap_at_one_k_point_ev": 1.803, "largest_force_left_ev_angstrom": 0.085, "structure_from_learned_potential": {"lattice_angstrom": [[9.567, 5.524, 0.0], [-9.567, 5.524, 0.0], [0.0, 0.0, 48.211]], "sites_fractional": [["Ga", 0.9909, 0.5006, 0.5821], ["Ga", 0.1695, 0.8333, 0.5838], ["Ga", 0.0022, 0.0025, 0.5829], ["Ga", 0.1663, 0.3348, 0.5816], ["Ga", 0.3345, 0.6704, 0.5811], ["Ga", 0.3331, 0.1665, 0.5828], ["Ga", 0.503, 0.5033, 0.5827], ["Ga", 0.667, 0.8347, 0.5826], ["Ga", 0.5025, 0.0031, 0.5802], ["Ga", 0.6655, 0.3345, 0.5803], ["Ga", 0.8346, 0.6704, 0.5825], ["Ga", 0.8381, 0.1681, 0.5814], ["N", 0.1648, 0.6664, 0.5692], ["N", 0.3334, 0.0009, 0.5689], ["N", 0.1667, 0.1683, 0.569], ["N", 0.3349, 0.5022, 0.5694], ["N", 0.5012, 0.835, 0.5683], ["N", 0.4972, 0.3339, 0.5689], ["N", 0.6671, 0.6686, 0.5686], ["N", 0.8354, 0.0001, 0.569], ["N", 0.6711, 0.1693, 0.5683], ["N", 0.8291, 0.503, 0.5677], ["N", 0.0043, 0.8365, 0.5699], ["N", 0.001, 0.337, 0.5686], ["Ga", 0.1662, 0.6669, 0.5285], ["Ga", 0.3327, 0.9999, 0.5284], ["Ga", 0.1665, 0.1666, 0.5284], ["Ga", 0.3339, 0.5002, 0.5284], ["Ga", 0.5005, 0.8333, 0.5279], ["Ga", 0.4991, 0.3334, 0.5283], ["Ga", 0.6668, 0.6667, 0.5284], ["Ga", 0.8337, 0.9996, 0.5284], ["Ga", 0.6676, 0.1671, 0.5278], ["Ga", 0.8331, 0.5008, 0.5278], ["Ga", 0.0008, 0.8338, 0.5289], ["Ga", 0.0003, 0.3341, 0.5282], ["N", 0.0, 0.5, 0.5148], ["N", 0.1667, 0.8333, 0.5148], ["N", 0.0, 0.0, 0.5148], ["N", 0.1667, 0.3333, 0.5148], ["N", 0.3333, 0.6667, 0.5148], ["N", 0.3333, 0.1667, 0.5148], ["N", 0.5, 0.5, 0.5148], ["N", 0.6667, 0.8333, 0.5148], ["N", 0.5, 0.0, 0.5148], ["N", 0.6667, 0.3333, 0.5148], ["N", 0.8333, 0.6667, 0.5148], ["N", 0.8333, 0.1667, 0.5148], ["Ga", 0.0, 0.5, 0.4742], ["Ga", 0.1667, 0.8333, 0.4742], ["Ga", 0.0, 0.0, 0.4742], ["Ga", 0.1667, 0.3333, 0.4742], ["Ga", 0.3333, 0.6667, 0.4742], ["Ga", 0.3333, 0.1667, 0.4742], ["Ga", 0.5, 0.5, 0.4742], ["Ga", 0.6667, 0.8333, 0.4742], ["Ga", 0.5, 0.0, 0.4742], ["Ga", 0.6667, 0.3333, 0.4742], ["Ga", 0.8333, 0.6667, 0.4742], ["Ga", 0.8333, 0.1667, 0.4742], ["N", 0.1667, 0.6667, 0.461], ["N", 0.3333, 1.0, 0.461], ["N", 0.1667, 0.1667, 0.461], ["N", 0.3333, 0.5, 0.461], ["N", 0.5, 0.8333, 0.461], ["N", 0.5, 0.3333, 0.461], ["N", 0.6667, 0.6667, 0.461], ["N", 0.8333, 1.0, 0.461], ["N", 0.6667, 0.1667, 0.461], ["N", 0.8333, 0.5, 0.461], ["N", 0.0, 0.8333, 0.461], ["N", 1.0, 0.3333, 0.461], ["Ga", 0.1667, 0.6667, 0.4204], ["Ga", 0.3333, 1.0, 0.4204], ["Ga", 0.1667, 0.1667, 0.4204], ["Ga", 0.3333, 0.5, 0.4204], ["Ga", 0.5, 0.8333, 0.4204], ["Ga", 0.5, 0.3333, 0.4204], ["Ga", 0.6667, 0.6667, 0.4204], ["Ga", 0.8333, 1.0, 0.4204], ["Ga", 0.6667, 0.1667, 0.4204], ["Ga", 0.8333, 0.5, 0.4204], ["Ga", 0.0, 0.8333, 0.4204], ["Ga", 1.0, 0.3333, 0.4204], ["N", 0.0, 0.5, 0.4071], ["N", 0.1667, 0.8333, 0.4071], ["N", 0.0, 0.0, 0.4071], ["N", 0.1667, 0.3333, 0.4071], ["N", 0.3333, 0.6667, 0.4071], ["N", 0.3333, 0.1667, 0.4071], ["N", 0.5, 0.5, 0.4071], ["N", 0.6667, 0.8333, 0.4071], ["N", 0.5, 0.0, 0.4071], ["N", 0.6667, 0.3333, 0.4071], ["N", 0.8333, 0.6667, 0.4071], ["N", 0.8333, 0.1667, 0.4071], ["Ga", 0.0, 0.5, 0.3665], ["Ga", 0.1667, 0.8333, 0.3665], ["Ga", 0.0, 0.0, 0.3665], ["Ga", 0.1667, 0.3333, 0.3665], ["Ga", 0.3333, 0.6667, 0.3665], ["Ga", 0.3333, 0.1667, 0.3665], ["Ga", 0.5, 0.5, 0.3665], ["Ga", 0.6667, 0.8333, 0.3665], ["Ga", 0.5, 0.0, 0.3665], ["Ga", 0.6667, 0.3333, 0.3665], ["Ga", 0.8333, 0.6667, 0.3665], ["Ga", 0.8333, 0.1667, 0.3665], ["N", 0.1667, 0.6667, 0.3532], ["N", 0.3333, 1.0, 0.3532], ["N", 0.1667, 0.1667, 0.3532], ["N", 0.3333, 0.5, 0.3532], ["N", 0.5, 0.8333, 0.3532], ["N", 0.5, 0.3333, 0.3532], ["N", 0.6667, 0.6667, 0.3532], ["N", 0.8333, 1.0, 0.3532], ["N", 0.6667, 0.1667, 0.3532], ["N", 0.8333, 0.5, 0.3532], ["N", 0.0, 0.8333, 0.3532], ["N", 1.0, 0.3333, 0.3532], ["H", 0.3333, 1.0, 0.3321], ["H", 0.1667, 0.1667, 0.3321], ["H", 0.3333, 0.5, 0.3321], ["H", 0.5, 0.8333, 0.3321], ["H", 0.6667, 0.6667, 0.3321], ["H", 0.6667, 0.1667, 0.3321], ["H", 0.8333, 0.5, 0.3321], ["H", 0.0, 0.8333, 0.3321], ["H", 1.0, 0.3333, 0.3321], ["Ga", 0.0011, 0.4944, 0.9978], ["Ga", 0.174, 0.836, 0.9986], ["Ga", 0.9998, 0.9976, 0.0011], ["Ga", 0.1673, 0.3284, 0.9987], ["Ga", 0.3352, 0.6626, 0.9984], ["Ga", 0.3366, 0.1631, 0.001], ["Ga", 0.5007, 0.4967, 0.0012], ["Ga", 0.6638, 0.83, 0.0106], ["Ga", 0.5238, 0.0042, 0.9984], ["Ga", 0.6642, 0.3325, 0.9961], ["Ga", 0.8373, 0.6748, 0.9992], ["Ga", 0.8169, 0.1494, 0.9991], ["N", 0.1676, 0.6625, 0.0122], ["N", 0.347, 0.999, 0.0121], ["N", 0.1678, 0.1637, 0.0134], ["N", 0.3319, 0.496, 0.013], ["N", 0.496, 0.8296, 0.0145], ["N", 0.5025, 0.3313, 0.0134], ["N", 0.667, 0.6637, 0.0153], ["N", 0.8339, 0.9963, 0.0156], ["N", 0.6698, 0.1772, 0.0144], ["N", 0.8338, 0.5013, 0.01], ["N", 0.006, 0.8349, 0.0134], ["N", 0.9933, 0.3211, 0.0109], ["Ga", 0.1664, 0.666, 0.0528], ["Ga", 0.3353, 0.9995, 0.0529], ["Ga", 0.1674, 0.1671, 0.0538], ["Ga", 0.3328, 0.4996, 0.0535], ["Ga", 0.496, 0.8331, 0.0551], ["Ga", 0.5012, 0.3324, 0.0536], ["Ga", 0.667, 0.6638, 0.0555], ["Ga", 0.8361, 0.0025, 0.0556], ["Ga", 0.6666, 0.1686, 0.0539], ["Ga", 0.833, 0.499, 0.0522], ["Ga", 0.0012, 0.8334, 0.0536], ["Ga", 0.9991, 0.3318, 0.0525], ["N", 0.0, 0.5, 0.0671], ["N", 0.1667, 0.8333, 0.0671], ["N", 0.0, 0.0, 0.0671], ["N", 0.1667, 0.3333, 0.0671], ["N", 0.3333, 0.6667, 0.0671], ["N", 0.3333, 0.1667, 0.0671], ["N", 0.5, 0.5, 0.0671], ["N", 0.6667, 0.8333, 0.0671], ["N", 0.5, 0.0, 0.0671], ["N", 0.6667, 0.3333, 0.0671], ["N", 0.8333, 0.6667, 0.0671], ["N", 0.8333, 0.1667, 0.0671], ["Ga", 0.0, 0.5, 0.1077], ["Ga", 0.1667, 0.8333, 0.1077], ["Ga", 0.0, 0.0, 0.1077], ["Ga", 0.1667, 0.3333, 0.1077], ["Ga", 0.3333, 0.6667, 0.1077], ["Ga", 0.3333, 0.1667, 0.1077], ["Ga", 0.5, 0.5, 0.1077], ["Ga", 0.6667, 0.8333, 0.1077], ["Ga", 0.5, 0.0, 0.1077], ["Ga", 0.6667, 0.3333, 0.1077], ["Ga", 0.8333, 0.6667, 0.1077], ["Ga", 0.8333, 0.1667, 0.1077], ["N", 0.1667, 0.6667, 0.121], ["N", 0.3333, 1.0, 0.121], ["N", 0.1667, 0.1667, 0.121], ["N", 0.3333, 0.5, 0.121], ["N", 0.5, 0.8333, 0.121], ["N", 0.5, 0.3333, 0.121], ["N", 0.6667, 0.6667, 0.121], ["N", 0.8333, 1.0, 0.121], ["N", 0.6667, 0.1667, 0.121], ["N", 0.8333, 0.5, 0.121], ["N", 0.0, 0.8333, 0.121], ["N", 1.0, 0.3333, 0.121], ["Ga", 0.1667, 0.6667, 0.1616], ["Ga", 0.3333, 1.0, 0.1616], ["Ga", 0.1667, 0.1667, 0.1616], ["Ga", 0.3333, 0.5, 0.1616], ["Ga", 0.5, 0.8333, 0.1616], ["Ga", 0.5, 0.3333, 0.1616], ["Ga", 0.6667, 0.6667, 0.1616], ["Ga", 0.8333, 1.0, 0.1616], ["Ga", 0.6667, 0.1667, 0.1616], ["Ga", 0.8333, 0.5, 0.1616], ["Ga", 0.0, 0.8333, 0.1616], ["Ga", 1.0, 0.3333, 0.1616], ["N", 0.0, 0.5, 0.1749], ["N", 0.1667, 0.8333, 0.1749], ["N", 0.0, 0.0, 0.1749], ["N", 0.1667, 0.3333, 0.1749], ["N", 0.3333, 0.6667, 0.1749], ["N", 0.3333, 0.1667, 0.1749], ["N", 0.5, 0.5, 0.1749], ["N", 0.6667, 0.8333, 0.1749], ["N", 0.5, 0.0, 0.1749], ["N", 0.6667, 0.3333, 0.1749], ["N", 0.8333, 0.6667, 0.1749], ["N", 0.8333, 0.1667, 0.1749], ["Ga", 0.0, 0.5, 0.2155], ["Ga", 0.1667, 0.8333, 0.2155], ["Ga", 0.0, 0.0, 0.2155], ["Ga", 0.1667, 0.3333, 0.2155], ["Ga", 0.3333, 0.6667, 0.2155], ["Ga", 0.3333, 0.1667, 0.2155], ["Ga", 0.5, 0.5, 0.2155], ["Ga", 0.6667, 0.8333, 0.2155], ["Ga", 0.5, 0.0, 0.2155], ["Ga", 0.6667, 0.3333, 0.2155], ["Ga", 0.8333, 0.6667, 0.2155], ["Ga", 0.8333, 0.1667, 0.2155], ["N", 0.1667, 0.6667, 0.2288], ["N", 0.3333, 1.0, 0.2288], ["N", 0.1667, 0.1667, 0.2288], ["N", 0.3333, 0.5, 0.2288], ["N", 0.5, 0.8333, 0.2288], ["N", 0.5, 0.3333, 0.2288], ["N", 0.6667, 0.6667, 0.2288], ["N", 0.8333, 1.0, 0.2288], ["N", 0.6667, 0.1667, 0.2288], ["N", 0.8333, 0.5, 0.2288], ["N", 0.0, 0.8333, 0.2288], ["N", 1.0, 0.3333, 0.2288], ["H", 0.3333, 1.0, 0.2499], ["H", 0.1667, 0.1667, 0.2499], ["H", 0.3333, 0.5, 0.2499], ["H", 0.5, 0.8333, 0.2499], ["H", 0.6667, 0.6667, 0.2499], ["H", 0.6667, 0.1667, 0.2499], ["H", 0.8333, 0.5, 0.2499], ["H", 0.0, 0.8333, 0.2499], ["H", 1.0, 0.3333, 0.2499], ["N", 0.678, 0.0292, 0.9697], ["Y", 0.1803, 0.6872, 0.938], ["Y", 0.135, 0.5057, 0.6396], ["O", 0.8528, 0.0088, 0.677], ["In", 0.6734, 0.038, 0.8165], ["O", 0.5398, 0.8469, 0.7934], ["O", 0.0027, 0.3492, 0.6703], ["Y", 0.1417, 0.9446, 0.7639], ["O", 0.2273, 0.7991, 0.7847], ["O", 0.5169, 0.0143, 0.6183], ["O", 0.0729, 0.2181, 0.8487], ["O", 0.6316, 0.6869, 0.9185], ["O", 0.8297, 0.4114, 0.7487], ["In", 0.7534, 0.8696, 0.7619], ["In", 0.5962, 0.2615, 0.7653], ["Y", 0.8961, 0.2346, 0.7661], ["In", 0.5016, 0.6786, 0.6451], ["O", 0.2449, 0.7705, 0.8959], ["Y", 0.4434, 0.9174, 0.7623], ["Y", 0.7076, 0.4993, 0.6451], ["N", 0.6866, 0.6591, 0.7497], ["Y", 0.7491, 0.8722, 0.9472], ["O", 0.5693, 0.1107, 0.7333], ["O", 0.9656, 0.0132, 0.9638], ["O", 0.6689, 0.1935, 0.6796], ["O", 0.5037, 0.3496, 0.6763], ["O", 0.3193, 0.1584, 0.9633], ["In", 0.4496, 0.2053, 0.93], ["O", 0.9373, 0.9002, 0.8677], ["O", 0.371, 0.2286, 0.8447], ["In", 0.3095, 0.625, 0.8765], ["In", 0.4037, 0.5239, 0.937], ["In", 0.374, 0.8689, 0.6444], ["O", 0.6403, 0.4321, 0.7935], ["O", 0.4008, 0.4904, 0.8014], ["O", 0.2309, 0.0633, 0.9067], ["O", 0.6519, 0.6561, 0.6695], ["N", 0.9241, 0.6386, 0.9087], ["O", 0.3352, 0.6783, 0.6204], ["In", 0.8112, 0.4207, 0.8188], ["Y", 0.8281, 0.837, 0.6481], ["In", 0.6829, 0.1771, 0.6375], ["N", 0.4987, 0.8334, 0.6739], ["O", 0.1808, 0.8433, 0.9614], ["O", 0.2379, 0.5163, 0.9133], ["In", 0.4227, 0.7104, 0.7093], ["Y", 0.1116, 0.6029, 0.7579], ["In", 0.4861, 0.706, 0.8253], ["O", 0.9648, 0.9699, 0.7435], ["N", 0.8381, 0.035, 0.791], ["O", 0.6531, 0.3246, 0.6185], ["O", 0.3143, 0.9738, 0.6735], ["Y", 0.9608, 0.0097, 0.8281], ["N", 0.4998, 0.7995, 0.8663], ["O", 0.8155, 0.7164, 0.9635], ["O", 0.8322, 0.6804, 0.6205], ["Y", 0.7181, 0.5518, 0.9342], ["Y", 0.6942, 0.0294, 0.7016], ["O", 0.1835, 0.3268, 0.96], ["O", 0.5987, 0.8695, 0.7344], ["In", 0.0304, 0.0263, 0.7038], ["O", 0.2119, 0.881, 0.8486], ["O", 0.5263, 0.0924, 0.9109], ["O", 0.3476, 0.4651, 0.8576], ["O", 0.7718, 0.9875, 0.9109], ["Y", 0.7031, 0.8078, 0.8773], ["O", 0.8982, 0.2088, 0.7219], ["In", 0.8785, 0.4702, 0.8828], ["Y", 0.6184, 0.5295, 0.706], ["Y", 0.5394, 0.447, 0.835], ["In", 0.9957, 0.1741, 0.6481], ["O", 0.2288, 0.0103, 0.7225], ["O", 0.3605, 0.671, 0.9605], ["O", 0.7089, 0.4215, 0.8547], ["O", 0.0165, 0.8639, 0.6761], ["O", 0.3993, 0.0868, 0.7784], ["O", 0.005, 0.0081, 0.6225], ["Y", 0.2633, 0.2609, 0.879], ["Y", 0.1426, 0.7995, 0.7032], ["O", 0.9534, 0.6002, 0.7958], ["Y", 0.4303, 0.9516, 0.8748], ["O", 0.9667, 0.499, 0.6195], ["O", 0.5083, 0.5064, 0.6218], ["O", 0.8441, 0.1652, 0.6202], ["O", 0.0925, 0.537, 0.7126], ["In", 0.9072, 0.1503, 0.8821], ["O", 0.5316, 0.5036, 0.9644], ["O", 0.312, 0.5112, 0.6695], ["O", 0.1904, 0.8407, 0.6225], ["O", 0.0228, 0.4923, 0.9598], ["O", 0.6519, 0.3164, 0.9559], ["O", 0.082, 0.2076, 0.9088], ["O", 0.2643, 0.6263, 0.8311], ["O", 0.6513, 0.6763, 0.8382], ["In", 0.0508, 0.3576, 0.9324], ["O", 0.7364, 0.2359, 0.7954], ["O", 0.378, 0.5203, 0.7274], ["O", 0.1622, 0.3399, 0.6206], ["O", 0.318, 0.1648, 0.621], ["O", 0.507, 0.346, 0.7372], ["O", 0.9943, 0.4921, 0.8447], ["In", 0.3312, 0.0594, 0.8202], ["O", 0.4385, 0.3715, 0.9119], ["Y", 0.3419, 0.3356, 0.6476], ["In", 0.7077, 0.1516, 0.933], ["In", 0.8224, 0.5929, 0.7633], ["Y", 0.4402, 0.159, 0.7025], ["O", 0.6666, 0.8307, 0.6205], ["In", 0.1719, 0.9959, 0.6451], ["Y", 0.8682, 0.3843, 0.7025], ["O", 0.0201, 0.7324, 0.7423], ["O", 0.7953, 0.5215, 0.6879], ["Y", 0.1862, 0.4069, 0.8211], ["O", 0.7772, 0.0185, 0.8513], ["O", 0.5083, 0.0498, 0.8346], ["O", 0.0895, 0.41, 0.7803], ["In", 0.1434, 0.1201, 0.941], ["In", 0.1288, 0.7026, 0.8234], ["N", 0.8726, 0.2956, 0.9057], ["Y", 0.0801, 0.8466, 0.8881], ["In", 0.4856, 0.4976, 0.7634], ["O", 0.2992, 0.7738, 0.7316], ["N", 0.1641, 0.1924, 0.6775], ["Y", 0.1675, 0.3815, 0.7023], ["O", 0.1308, 0.0146, 0.8051]]}, "structure_after_r2scan": {"lattice_angstrom": [[9.567, 5.524, 0.0], [-9.567, 5.524, 0.0], [0.0, 0.0, 48.211]], "sites_fractional": [["Ga", 0.9913, 0.5003, 0.582], ["Ga", 0.1691, 0.8331, 0.5839], ["Ga", 0.0015, 0.0021, 0.5828], ["Ga", 0.1658, 0.3348, 0.5817], ["Ga", 0.3341, 0.6701, 0.5812], ["Ga", 0.3324, 0.1664, 0.5828], ["Ga", 0.5024, 0.5029, 0.5827], ["Ga", 0.6666, 0.8343, 0.5826], ["Ga", 0.5022, 0.0029, 0.5804], ["Ga", 0.6653, 0.3341, 0.5803], ["Ga", 0.834, 0.6697, 0.5826], ["Ga", 0.8375, 0.1677, 0.5813], ["N", 0.1649, 0.6667, 0.5691], ["N", 0.3333, 0.001, 0.5689], ["N", 0.1662, 0.1682, 0.569], ["N", 0.3346, 0.5021, 0.5693], ["N", 0.5009, 0.835, 0.5684], ["N", 0.497, 0.3337, 0.5689], ["N", 0.6668, 0.6682, 0.5686], ["N", 0.8349, 0.9998, 0.5689], ["N", 0.6707, 0.169, 0.5683], ["N", 0.829, 0.5027, 0.5678], ["N", 0.0038, 0.8361, 0.5699], ["N", 0.0006, 0.3364, 0.5685], ["Ga", 0.1663, 0.667, 0.5285], ["Ga", 0.3327, 1.0, 0.5284], ["Ga", 0.1665, 0.1667, 0.5285], ["Ga", 0.3338, 0.5002, 0.5285], ["Ga", 0.5005, 0.8334, 0.528], ["Ga", 0.4991, 0.3334, 0.5284], ["Ga", 0.6668, 0.6667, 0.5285], ["Ga", 0.8336, 0.9996, 0.5284], ["Ga", 0.6676, 0.1671, 0.5279], ["Ga", 0.833, 0.5009, 0.5279], ["Ga", 0.0008, 0.8337, 0.5289], ["Ga", 0.0003, 0.334, 0.5282], ["N", 0.0, 0.5, 0.5148], ["N", 0.1667, 0.8333, 0.5148], ["N", 0.0, 0.0, 0.5148], ["N", 0.1667, 0.3333, 0.5148], ["N", 0.3333, 0.6667, 0.5148], ["N", 0.3333, 0.1667, 0.5148], ["N", 0.5, 0.5, 0.5148], ["N", 0.6667, 0.8333, 0.5148], ["N", 0.5, 0.0, 0.5148], ["N", 0.6667, 0.3333, 0.5148], ["N", 0.8333, 0.6667, 0.5148], ["N", 0.8333, 0.1667, 0.5148], ["Ga", 0.0, 0.5, 0.4742], ["Ga", 0.1667, 0.8333, 0.4742], ["Ga", 0.0, 0.0, 0.4742], ["Ga", 0.1667, 0.3333, 0.4742], ["Ga", 0.3333, 0.6667, 0.4742], ["Ga", 0.3333, 0.1667, 0.4742], ["Ga", 0.5, 0.5, 0.4742], ["Ga", 0.6667, 0.8333, 0.4742], ["Ga", 0.5, 0.0, 0.4742], ["Ga", 0.6667, 0.3333, 0.4742], ["Ga", 0.8333, 0.6667, 0.4742], ["Ga", 0.8333, 0.1667, 0.4742], ["N", 0.1667, 0.6667, 0.461], ["N", 0.3333, 1.0, 0.461], ["N", 0.1667, 0.1667, 0.461], ["N", 0.3333, 0.5, 0.461], ["N", 0.5, 0.8333, 0.461], ["N", 0.5, 0.3333, 0.461], ["N", 0.6667, 0.6667, 0.461], ["N", 0.8333, 1.0, 0.461], ["N", 0.6667, 0.1667, 0.461], ["N", 0.8333, 0.5, 0.461], ["N", 0.0, 0.8333, 0.461], ["N", 1.0, 0.3333, 0.461], ["Ga", 0.1667, 0.6667, 0.4204], ["Ga", 0.3333, 1.0, 0.4204], ["Ga", 0.1667, 0.1667, 0.4204], ["Ga", 0.3333, 0.5, 0.4204], ["Ga", 0.5, 0.8333, 0.4204], ["Ga", 0.5, 0.3333, 0.4204], ["Ga", 0.6667, 0.6667, 0.4204], ["Ga", 0.8333, 1.0, 0.4204], ["Ga", 0.6667, 0.1667, 0.4204], ["Ga", 0.8333, 0.5, 0.4204], ["Ga", 0.0, 0.8333, 0.4204], ["Ga", 1.0, 0.3333, 0.4204], ["N", 0.0, 0.5, 0.4071], ["N", 0.1667, 0.8333, 0.4071], ["N", 0.0, 0.0, 0.4071], ["N", 0.1667, 0.3333, 0.4071], ["N", 0.3333, 0.6667, 0.4071], ["N", 0.3333, 0.1667, 0.4071], ["N", 0.5, 0.5, 0.4071], ["N", 0.6667, 0.8333, 0.4071], ["N", 0.5, 0.0, 0.4071], ["N", 0.6667, 0.3333, 0.4071], ["N", 0.8333, 0.6667, 0.4071], ["N", 0.8333, 0.1667, 0.4071], ["Ga", 0.0, 0.5, 0.3665], ["Ga", 0.1667, 0.8333, 0.3665], ["Ga", 0.0, 0.0, 0.3665], ["Ga", 0.1667, 0.3333, 0.3665], ["Ga", 0.3333, 0.6667, 0.3665], ["Ga", 0.3333, 0.1667, 0.3665], ["Ga", 0.5, 0.5, 0.3665], ["Ga", 0.6667, 0.8333, 0.3665], ["Ga", 0.5, 0.0, 0.3665], ["Ga", 0.6667, 0.3333, 0.3665], ["Ga", 0.8333, 0.6667, 0.3665], ["Ga", 0.8333, 0.1667, 0.3665], ["N", 0.1667, 0.6667, 0.3532], ["N", 0.3333, 1.0, 0.3532], ["N", 0.1667, 0.1667, 0.3532], ["N", 0.3333, 0.5, 0.3532], ["N", 0.5, 0.8333, 0.3532], ["N", 0.5, 0.3333, 0.3532], ["N", 0.6667, 0.6667, 0.3532], ["N", 0.8333, 1.0, 0.3532], ["N", 0.6667, 0.1667, 0.3532], ["N", 0.8333, 0.5, 0.3532], ["N", 0.0, 0.8333, 0.3532], ["N", 1.0, 0.3333, 0.3532], ["H", 0.3333, 1.0, 0.3321], ["H", 0.1667, 0.1667, 0.3321], ["H", 0.3333, 0.5, 0.3321], ["H", 0.5, 0.8333, 0.3321], ["H", 0.6667, 0.6667, 0.3321], ["H", 0.6667, 0.1667, 0.3321], ["H", 0.8333, 0.5, 0.3321], ["H", 0.0, 0.8333, 0.3321], ["H", 1.0, 0.3333, 0.3321], ["Ga", 0.0002, 0.4947, 0.9979], ["Ga", 0.1723, 0.836, 0.9985], ["Ga", 0.9995, 0.9987, 0.0008], ["Ga", 0.1672, 0.3296, 0.9987], ["Ga", 0.3342, 0.6636, 0.9983], ["Ga", 0.3362, 0.1636, 0.0007], ["Ga", 0.5, 0.4969, 0.001], ["Ga", 0.6637, 0.8297, 0.0105], ["Ga", 0.5234, 0.0054, 0.998], ["Ga", 0.664, 0.3334, 0.9963], ["Ga", 0.8371, 0.6761, 0.9995], ["Ga", 0.8158, 0.1504, 0.9991], ["N", 0.1668, 0.6631, 0.0122], ["N", 0.3459, 0.9992, 0.0118], ["N", 0.1679, 0.1646, 0.0132], ["N", 0.3318, 0.4972, 0.013], ["N", 0.4965, 0.8308, 0.0142], ["N", 0.5018, 0.3315, 0.0132], ["N", 0.6661, 0.6634, 0.0154], ["N", 0.8334, 0.9971, 0.0153], ["N", 0.669, 0.1774, 0.0145], ["N", 0.8335, 0.5024, 0.0102], ["N", 0.0056, 0.8363, 0.0135], ["N", 0.9935, 0.3221, 0.011], ["Ga", 0.1663, 0.6662, 0.0528], ["Ga", 0.3354, 0.9996, 0.0527], ["Ga", 0.1674, 0.1672, 0.0536], ["Ga", 0.3327, 0.4997, 0.0534], ["Ga", 0.4958, 0.8332, 0.0548], ["Ga", 0.501, 0.3324, 0.0535], ["Ga", 0.6667, 0.6636, 0.0554], ["Ga", 0.8362, 0.0027, 0.0555], ["Ga", 0.6665, 0.1688, 0.0539], ["Ga", 0.8328, 0.4992, 0.0522], ["Ga", 0.0012, 0.8337, 0.0536], ["Ga", 0.999, 0.3318, 0.0525], ["N", 0.0, 0.5, 0.0671], ["N", 0.1667, 0.8333, 0.0671], ["N", 0.0, 0.0, 0.0671], ["N", 0.1667, 0.3333, 0.0671], ["N", 0.3333, 0.6667, 0.0671], ["N", 0.3333, 0.1667, 0.0671], ["N", 0.5, 0.5, 0.0671], ["N", 0.6667, 0.8333, 0.0671], ["N", 0.5, 0.0, 0.0671], ["N", 0.6667, 0.3333, 0.0671], ["N", 0.8333, 0.6667, 0.0671], ["N", 0.8333, 0.1667, 0.0671], ["Ga", 0.0, 0.5, 0.1077], ["Ga", 0.1667, 0.8333, 0.1077], ["Ga", 0.0, 0.0, 0.1077], ["Ga", 0.1667, 0.3333, 0.1077], ["Ga", 0.3333, 0.6667, 0.1077], ["Ga", 0.3333, 0.1667, 0.1077], ["Ga", 0.5, 0.5, 0.1077], ["Ga", 0.6667, 0.8333, 0.1077], ["Ga", 0.5, 0.0, 0.1077], ["Ga", 0.6667, 0.3333, 0.1077], ["Ga", 0.8333, 0.6667, 0.1077], ["Ga", 0.8333, 0.1667, 0.1077], ["N", 0.1667, 0.6667, 0.121], ["N", 0.3333, 1.0, 0.121], ["N", 0.1667, 0.1667, 0.121], ["N", 0.3333, 0.5, 0.121], ["N", 0.5, 0.8333, 0.121], ["N", 0.5, 0.3333, 0.121], ["N", 0.6667, 0.6667, 0.121], ["N", 0.8333, 1.0, 0.121], ["N", 0.6667, 0.1667, 0.121], ["N", 0.8333, 0.5, 0.121], ["N", 0.0, 0.8333, 0.121], ["N", 1.0, 0.3333, 0.121], ["Ga", 0.1667, 0.6667, 0.1616], ["Ga", 0.3333, 1.0, 0.1616], ["Ga", 0.1667, 0.1667, 0.1616], ["Ga", 0.3333, 0.5, 0.1616], ["Ga", 0.5, 0.8333, 0.1616], ["Ga", 0.5, 0.3333, 0.1616], ["Ga", 0.6667, 0.6667, 0.1616], ["Ga", 0.8333, 1.0, 0.1616], ["Ga", 0.6667, 0.1667, 0.1616], ["Ga", 0.8333, 0.5, 0.1616], ["Ga", 0.0, 0.8333, 0.1616], ["Ga", 1.0, 0.3333, 0.1616], ["N", 0.0, 0.5, 0.1749], ["N", 0.1667, 0.8333, 0.1749], ["N", 0.0, 0.0, 0.1749], ["N", 0.1667, 0.3333, 0.1749], ["N", 0.3333, 0.6667, 0.1749], ["N", 0.3333, 0.1667, 0.1749], ["N", 0.5, 0.5, 0.1749], ["N", 0.6667, 0.8333, 0.1749], ["N", 0.5, 0.0, 0.1749], ["N", 0.6667, 0.3333, 0.1749], ["N", 0.8333, 0.6667, 0.1749], ["N", 0.8333, 0.1667, 0.1749], ["Ga", 0.0, 0.5, 0.2155], ["Ga", 0.1667, 0.8333, 0.2155], ["Ga", 0.0, 0.0, 0.2155], ["Ga", 0.1667, 0.3333, 0.2155], ["Ga", 0.3333, 0.6667, 0.2155], ["Ga", 0.3333, 0.1667, 0.2155], ["Ga", 0.5, 0.5, 0.2155], ["Ga", 0.6667, 0.8333, 0.2155], ["Ga", 0.5, 0.0, 0.2155], ["Ga", 0.6667, 0.3333, 0.2155], ["Ga", 0.8333, 0.6667, 0.2155], ["Ga", 0.8333, 0.1667, 0.2155], ["N", 0.1667, 0.6667, 0.2288], ["N", 0.3333, 1.0, 0.2288], ["N", 0.1667, 0.1667, 0.2288], ["N", 0.3333, 0.5, 0.2288], ["N", 0.5, 0.8333, 0.2288], ["N", 0.5, 0.3333, 0.2288], ["N", 0.6667, 0.6667, 0.2288], ["N", 0.8333, 1.0, 0.2288], ["N", 0.6667, 0.1667, 0.2288], ["N", 0.8333, 0.5, 0.2288], ["N", 0.0, 0.8333, 0.2288], ["N", 1.0, 0.3333, 0.2288], ["H", 0.3333, 1.0, 0.2499], ["H", 0.1667, 0.1667, 0.2499], ["H", 0.3333, 0.5, 0.2499], ["H", 0.5, 0.8333, 0.2499], ["H", 0.6667, 0.6667, 0.2499], ["H", 0.6667, 0.1667, 0.2499], ["H", 0.8333, 0.5, 0.2499], ["H", 0.0, 0.8333, 0.2499], ["H", 1.0, 0.3333, 0.2499], ["N", 0.678, 0.0343, 0.9693], ["Y", 0.1679, 0.6847, 0.9374], ["Y", 0.135, 0.5074, 0.6404], ["O", 0.8489, 0.0066, 0.6768], ["In", 0.6709, 0.038, 0.8166], ["O", 0.5371, 0.846, 0.7932], ["O", 0.0002, 0.3483, 0.6704], ["Y", 0.1394, 0.944, 0.7638], ["O", 0.2252, 0.7989, 0.7844], ["O", 0.5168, 0.0142, 0.6184], ["O", 0.0707, 0.2186, 0.8483], ["O", 0.6307, 0.6894, 0.9188], ["O", 0.8327, 0.4136, 0.7488], ["In", 0.7523, 0.8699, 0.7621], ["In", 0.5935, 0.2612, 0.766], ["Y", 0.8935, 0.2357, 0.7662], ["In", 0.5008, 0.6784, 0.6453], ["O", 0.2424, 0.7734, 0.8959], ["Y", 0.4415, 0.918, 0.7626], ["Y", 0.7035, 0.4965, 0.6455], ["N", 0.6861, 0.6599, 0.7496], ["Y", 0.7491, 0.8773, 0.9471], ["O", 0.5716, 0.112, 0.7338], ["O", 0.9659, 0.0145, 0.9635], ["O", 0.6672, 0.1922, 0.6799], ["O", 0.5004, 0.3487, 0.6766], ["O", 0.3199, 0.1582, 0.963], ["In", 0.4503, 0.2108, 0.9298], ["O", 0.9349, 0.9004, 0.8677], ["O", 0.3686, 0.2311, 0.8444], ["In", 0.3059, 0.627, 0.8765], ["In", 0.4017, 0.5276, 0.9368], ["In", 0.3734, 0.8691, 0.6445], ["O", 0.639, 0.4337, 0.7936], ["O", 0.3992, 0.4901, 0.8013], ["O", 0.2311, 0.0662, 0.9064], ["O", 0.6514, 0.6548, 0.6694], ["N", 0.9285, 0.6422, 0.9096], ["O", 0.3346, 0.6778, 0.6204], ["In", 0.8097, 0.4239, 0.819], ["Y", 0.8281, 0.8354, 0.648], ["In", 0.6827, 0.1769, 0.6378], ["N", 0.4974, 0.8322, 0.6738], ["O", 0.171, 0.8401, 0.9614], ["O", 0.2338, 0.5182, 0.9133], ["In", 0.4226, 0.7107, 0.7096], ["Y", 0.1104, 0.6025, 0.7577], ["In", 0.4836, 0.7081, 0.8256], ["O", 0.9634, 0.9686, 0.7435], ["N", 0.8352, 0.0365, 0.7909], ["O", 0.6541, 0.3248, 0.6185], ["O", 0.3146, 0.975, 0.6735], ["Y", 0.9571, 0.0088, 0.828], ["N", 0.4964, 0.8005, 0.8665], ["O", 0.8136, 0.7192, 0.9639], ["O", 0.8296, 0.6769, 0.6206], ["Y", 0.7197, 0.556, 0.9348], ["Y", 0.6924, 0.0283, 0.7018], ["O", 0.1829, 0.3281, 0.96], ["O", 0.5976, 0.8697, 0.7346], ["In", 0.0255, 0.0251, 0.7037], ["O", 0.2083, 0.8825, 0.8485], ["O", 0.5288, 0.1004, 0.9103], ["O", 0.3447, 0.4664, 0.8576], ["O", 0.7715, 0.9891, 0.9105], ["Y", 0.7002, 0.8092, 0.8774], ["O", 0.8999, 0.2091, 0.7219], ["In", 0.8782, 0.4746, 0.8831], ["Y", 0.6165, 0.5292, 0.7062], ["Y", 0.5379, 0.4499, 0.8352], ["In", 0.9935, 0.1736, 0.648], ["O", 0.2308, 0.0109, 0.7228], ["O", 0.3532, 0.6701, 0.9603], ["O", 0.7082, 0.4264, 0.855], ["O", 0.0156, 0.8635, 0.6762], ["O", 0.3963, 0.0876, 0.7784], ["O", 0.0039, 0.0071, 0.6222], ["Y", 0.2611, 0.2623, 0.8788], ["Y", 0.1434, 0.8007, 0.7031], ["O", 0.9517, 0.6032, 0.7959], ["Y", 0.4285, 0.9539, 0.8749], ["O", 0.9689, 0.498, 0.6192], ["O", 0.5063, 0.5051, 0.6217], ["O", 0.8427, 0.1641, 0.62], ["O", 0.0925, 0.5377, 0.7121], ["In", 0.9061, 0.1523, 0.8819], ["O", 0.5286, 0.5046, 0.9641], ["O", 0.3096, 0.5086, 0.6696], ["O", 0.1905, 0.8426, 0.6225], ["O", 0.0167, 0.4884, 0.9599], ["O", 0.6522, 0.3204, 0.956], ["O", 0.0803, 0.2079, 0.9086], ["O", 0.2613, 0.6258, 0.8307], ["O", 0.6494, 0.6787, 0.8382], ["In", 0.0493, 0.3573, 0.9323], ["O", 0.7349, 0.238, 0.7959], ["O", 0.377, 0.5194, 0.7274], ["O", 0.1618, 0.342, 0.6206], ["O", 0.3171, 0.1663, 0.621], ["O", 0.5076, 0.3464, 0.7373], ["O", 0.9924, 0.4958, 0.8451], ["In", 0.328, 0.061, 0.8202], ["O", 0.4331, 0.3737, 0.9117], ["Y", 0.3404, 0.336, 0.6477], ["In", 0.7087, 0.1578, 0.9329], ["In", 0.8218, 0.5935, 0.763], ["Y", 0.4412, 0.1591, 0.7029], ["O", 0.6665, 0.8293, 0.6204], ["In", 0.172, 0.9977, 0.6454], ["Y", 0.8672, 0.383, 0.7028], ["O", 0.0194, 0.7319, 0.742], ["O", 0.7911, 0.5171, 0.6881], ["Y", 0.1852, 0.4072, 0.8209], ["O", 0.7746, 0.0197, 0.8513], ["O", 0.5034, 0.0469, 0.8343], ["O", 0.0882, 0.4101, 0.7801], ["In", 0.1446, 0.1233, 0.9409], ["In", 0.1285, 0.7044, 0.8233], ["N", 0.8726, 0.2987, 0.9053], ["Y", 0.0794, 0.85, 0.8879], ["In", 0.4862, 0.4991, 0.7637], ["O", 0.2985, 0.7739, 0.7317], ["N", 0.1598, 0.1897, 0.677], ["Y", 0.1656, 0.3808, 0.7027], ["O", 0.1272, 0.0154, 0.8048]]}, "definitions": "The barrier for holes is the channel's valence edge less the insulator's, and that for electrons is the insulator's conduction edge less the channel's. By our own rule, the glass's valence edge passes over one filled level for every 20 anions, which in oxides usually puts it 0.2 to 0.7 eV under the highest, and with nitrogen can put it further. Its conduction edge passes over up to as many empty levels that are spread over fewer than ten atoms.", "run_times": ["r²SCAN and HSE06 on the channel's crystal (4 atoms): 11 s on 16 vCPUs (Intel Xeon).", "melt, quench and vibrations of the glass with PET-MAD, 6 runs (107 atoms): 1,765 to 1,894 s each on 4 vCPUs (AMD EPYC).", "r²SCAN relaxation of the glass in the DFT code, 6 runs (107 atoms): 150 to 512 s each on 16 vCPUs (AMD EPYC, Intel Xeon).", "levels of the glass in the DFT code, once with HSE06 and twice with dielectric-dependent PBE0, 6 runs (107 atoms): 291 to 744 s each on 16 vCPUs (AMD EPYC, Intel Xeon).", "melt and quench of the insulator on the channel with PET-MAD, 10 runs (293 atoms): 664 to 1,502 s each on 16 vCPUs (AMD EPYC, Intel Xeon).", "r²SCAN relaxation of the stack in the DFT code, 10 runs (383 atoms): 499 to 1,535 s each on 16 vCPUs (Intel Xeon)."]}